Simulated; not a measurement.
{"formula": "LaY2Mg", "space_group": "P4mm", "property": "relaxed structure and formation energy", "method": {"name": "r²SCAN", "program": "dft", "known_error": "On alloys and other crystals with few anions or none in our tests, it missed measured formation enthalpies by 0.05 eV per atom and volumes by 1.5% on average. Its competing phases and elements may have used any of our builds. Put on one zero, their energies agreed within 0.13 meV per atom in nine of ten, but about one magnetic run in fifty ended in another state."}, "notes": ["A learned potential took the relaxation's first steps, and DFT finished it. No distortion of lower symmetry was looked for, except any that an order of spins or orbitals brings, so the crystal may be unstable against one.", "The hull is built from a list of measured and predicted phases of these elements, in the same method. Most of those were relaxed by a learned potential and then loosely by DFT, which in a few left the potential's cell as it was.", "In our tests the cohesive energies of 22 transition metals missed by 0.4 eV per atom on average, and a compound carries its elements' errors in proportion.", "The states at the Fermi level are averaged over about 0.1 eV.", "A label such as Y1 counts that element's sites, in the structure's order.", "The formation energy is relative to double hcp La, hcp Y (ferromagnetic in r²SCAN, unlike the real metal; the moments lower that metal by about 40 meV per Y atom) and hcp Mg.", "Our list of phases has no other structure of this formula, so none was compared.", "r²SCAN can give a metal moments that are too large, or that the real one lacks, and can choose the wrong order."], "values": {"formation_energy_eV_per_atom": -0.03, "energy_above_hull_meV_per_atom": 33, "cohesive_energy_eV_per_atom": 3.5, "band_gap_eV": 0.0, "states_at_fermi_level_per_eV_per_atom": 0.79, "unenhanced_sommerfeld_coefficient_mJ_per_K2_per_mol_of_atoms": 1.87, "density_g_per_cm3": 4.37, "volume_Å3_per_atom": 32.36, "magnetic_order": "antiferromagnetic", "kind_of_order_is_decided_in_this_method": true, "net_moment_μB_per_formula_unit": 0.0, "dimensions_of_bonding": 3, "is_polar": true, "nearest_neighbours_Å": {"Y–Mg": 3.3, "La–Mg": 3.47, "Y–Y": 3.59}, "neighbours": {"La": "4 Mg at 3.47 Å, 4 Y at 3.70 Å and 4 La at 3.75 Å", "Y1": "4 Mg at 3.30 Å and 8 Y (4 at 3.59 and 4 at 3.75 Å)", "Y2": "8 Y (4 at 3.59 and 4 at 3.75 Å) and 4 La at 3.70 Å [cuboctahedron]", "Mg": "4 Y at 3.30 Å and 4 La at 3.47 Å"}, "shortest_distances_of_other_pairs_Å": {"Mg–Mg": 3.75}, "lowest_mixture_of_other_formulas": [{"formula": "LaMg", "space_group": "Pm-3m", "share_of_atoms": 0.5, "formation_energy_eV_per_atom": -0.125, "structure_is_from": "the Materials Project"}, {"formula": "Y", "share_of_atoms": 0.5}], "energy_above_that_mixture_meV_per_atom": 33}, "structure": {"cell": {"a": 3.754, "c": 9.184}, "sites": [["La", "1a", 0, 0, 0], ["Y", "1a", 0, 0, 0.4568], ["Y", "1b", 0.5, 0.5, 0.7193], ["Mg", "1b", 0.5, 0.5, 0.243]], "relaxed_in": "r²SCAN", "before_relaxation": {"source": "a calculated one from the Alexandria database", "space_group": "P4mm", "cell": {"a": 3.703, "c": 9.226}, "sites": [["La", "1a", 0, 0, 0], ["Y", "1a", 0, 0, 0.4592], ["Y", "1b", 0.5, 0.5, 0.7205], ["Mg", "1b", 0.5, 0.5, 0.2422]]}}, "run_times": {"relaxation_and_ground_state": ["The learned potential PET-MAD, first guess at the structure, which DFT may not use (4 atoms): 15 s on 4 vCPUs (AMD EPYC).", "r²SCAN single point, 21 runs: from 11 s (4 atoms, 256 k-points, light settings) to 90 s (8 atoms, 128 k-points, spin-polarised, light settings) on 4 vCPUs (Intel Xeon), summing to 15 min.", "r²SCAN relaxation (4 atoms, 294 k-points, spin-polarised, 8 steps): 1.7 min on 4 vCPUs (Intel Xeon).", "r²SCAN relaxation, 7 runs (spin-polarised): from 43 s (8 atoms, 150 k-points, 4 steps) to 4.6 min (8 atoms, 980 k-points, 5 steps) on 16 vCPUs, summing to 15 min.", "r²SCAN single point with band energies (8 atoms, 980 k-points, bands at 253 k-points, spin-polarised): 2.5 min on 16 vCPUs (Intel Xeon).", "Together these used 5.8 vCPU-hours."]}}